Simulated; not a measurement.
{"formula": "Ag2FeNpO6", "space_group": "C2/m", "property": "band gap", "method": {"name": "HSE06, without phonons or spin–orbit coupling, but for the values that name the coupling", "program": "dft", "known_error": "In our tests on 44 magnetic insulators of 3d metals, HSE06 missed the measured gap, mostly an edge of absorption, by 0.7 eV on average, and was usually too wide."}, "notes": ["Whether the gap is direct is judged in the zone of the magnetic cell, which is twice as large as the crystal's primitive cell and folds its bands.", "HSE06 can hold up moments and open a false gap in a compound that is really a metal, as many with one d electron or a mixed valence are.", "That is with the moments along c, and is only an estimate, since a magnet's band edges may be other states in the two methods.", "The remaining notes are on the crystal's structure and ground state.", "r²SCAN+U can choose the wrong magnetic order, or give one to a crystal that really has none."], "values": {"band_gap_eV": 1.97, "gap_type": "indirect", "least_direct_gap_eV": 2.06, "band_gap_with_spin_orbit_eV": 1.84, "sizes_of_the_largest_moments_within_atomic_spheres_μB": {"Fe": 4.03}}, "structure": {"cell": {"a": 9.58, "b": 5.682, "c": 5.531, "beta": 125.15}, "sites": [["Ag", "4i", 0.2485, 0, 0.7585], ["Fe", "2a", 0, 0, 0], ["Np", "2d", 0, 0.5, 0.5], ["O", "4i", 0.2496, 0, 0.3444], ["O", "8j", 0.049, 0.248, 0.8]], "relaxed_in": "r²SCAN+U (U = 2.5 eV on Fe)", "starting_structure": "a calculated one from the Alexandria database"}, "ground_state": {"method": "r²SCAN+U", "program": "dft", "energy_above_hull_meV_per_atom": 52, "band_gap_eV": 0.56, "band_gap_with_spin_orbit_eV": 0.44, "magnetic_order": "antiferromagnetic"}, "notes_on_the_results": {"notes": ["The gap with spin–orbit coupling is HSE06's, less the 0.13 eV that the coupling takes from the gap in r²SCAN+U on this structure.", "The coupling changes the ground state's gap by at most a third, and on average narrows its direct gaps by under a third of the least one, so the bands are taken not to be inverted by it."]}, "run_times": {"this_property": ["HSE06 single point (20 atoms, 32 k-points, spin-polarised): 9.6 min on 16 vCPUs (Intel Xeon)."]}}